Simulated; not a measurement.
{"formula": "RbGdTeSe", "space_group": "R3m", "property": "Mössbauer parameters", "of": {"nucleus": "155Gd"}, "method": {"name": "r²SCAN+rVV10", "program": "dft", "known_error": "In our tests its isomer shifts missed 17 measured ones by 0.02 mm/s on average, of a range of 0.7."}, "notes": ["The parameters are for atoms at rest. Velocities are for the γ ray of 86.5 keV. The coupling is eQVzz, for the ground level's tabulated quadrupole moment Q of +1270 mb (Stone, IAEA, INDC(NDS)-0833, 2021).", "The isomer shift is against a source in SmPd₃, from the density at the nucleus by a straight line that is fitted to the measured shifts of 17 sites. Thirteen of those sites are in closely related silicides, and none is in an oxide. In our tests on three metals, Vzz was 0.4 to 1.6 times the measured one.", "Spin–orbit coupling is left out, which can move the gradients at and beside Gd and Te. In our tests it moved some heavy elements' by next to nothing, and Bi's in Bi₂Se₃ by over half.", "The gradients are those of the magnetic state, whose order, uneven filling of the orbitals or slight distortion can give a site a gradient or an asymmetry that the structure's symmetry forbids.", "The remaining notes are on the crystal's structure and ground state.", "The gap in r²SCAN+rVV10 is typically 20 to 30% too narrow, by our tests.", "With spin–orbit coupling a gap in r²SCAN+rVV10 is usually too narrow, so it needn't be nearer the real one than the gap without.", "r²SCAN+rVV10 can choose the wrong magnetic order, or give one to a crystal that really has none."], "values": {"sites": {"Gd": {"isomer_shift_mm_per_s": 0.53, "quadrupole_coupling_mm_per_s": 1.11, "Vzz_1e21_V_per_m2": 2.52, "asymmetry": 0.02, "Vzz_axis": "along c"}}}, "structure": {"cell": {"a": 4.375, "c": 24.559}, "sites": [["Rb", "3a", 0, 0, 0], ["Gd", "3a", 0, 0, 0.49], ["Te", "3a", 0, 0, 0.23], ["Se", "3a", 0, 0, 0.7626]], "relaxed_in": "r²SCAN+rVV10", "starting_structure": "a calculated one from the Open Quantum Materials Database"}, "ground_state": {"method": "r²SCAN+rVV10", "program": "dft", "energy_above_hull_meV_per_atom": 13, "magnetic_order": "antiferromagnetic"}, "notes_on_the_results": {"notes": ["No hyperfine field is given, since in our tests at Eu and Gd its contact part was 3 to 8 times the whole measured field."]}, "run_times": {"this_property": ["r²SCAN+rVV10 single point with electric field gradients (8 atoms, 196 k-points, spin-polarised): 42 s on 16 vCPUs (Intel Xeon)."]}}